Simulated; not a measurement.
{"formula": "Pd2Si", "space_group": "P-62m", "property": "dilute substitutional solute", "of": {"solute": "Mo"}, "method": {"name": "r²SCAN supercell, relaxed in a fixed cell and corrected for its strain", "program": "dft", "known_error": "In pure non-magnetic metals, plain r²SCAN missed 22 measured heats of solution by 0.13 eV on average and up to 0.5, 32 changes of volume by 0.6 Å³ and up to 3.8, with transition metals' the worst, and 18 bindings with a vacancy by 0.07 eV and up to 0.2, and all three heats at saturation were 0.3 to 0.7 eV too high; no compound was checked."}, "notes": ["One atom of Mo took the place of one of Pd or Si in a supercell of 54 atoms that repeats every 9.5 Å, and the atoms were relaxed in the fixed cell. Each of four unlike sites was calculated.", "An element's sites are numbered in the order in which the structure lists them."], "structure": {"cell": {"a": 6.463, "c": 3.51}, "sites": [["Pd", "3f", 0.3937, 0, 0], ["Pd", "3g", 0.7355, 0, 0.5], ["Si", "1a", 0, 0, 0], ["Si", "2d", "1/3", "2/3", 0.5]], "relaxed_in": "r²SCAN", "starting_structure": "a measured one from the Crystallography Open Database"}, "values": {"replaces": "Pd", "site": ["Pd", "3f", 0.3937, 0, 0], "heat_of_solution_from_its_element_eV": 0.7, "chemical_potential_of_the_replaced_atom_for_that_heat_from_its_element_eV": -1.02, "heat_of_solution_at_saturation_eV": 1.27, "change_of_volume_Å3_per_solute_atom": 1.7}, "ground_state": {"method": "r²SCAN", "program": "dft", "energy_above_hull_meV_per_atom": 0, "magnetic_order": "none"}, "notes_on_the_results": {"notes": ["Its heat of solution on Pd1 is 0.70 eV, counted from bcc Mo (space group Im-3m). That is for the growth of the host that favours the solute most, with a chemical potential, counted from the element at 0 K, of −1.02 eV for Pd, in equilibrium with elemental Si. The heat would be 1.41 eV on Pd2, 2.04 eV on Si2 and 3.61 eV on Si1, in the growth that favours each. So those differences needn't be site preferences. The Mo prefers the site of Pd1 to that of Si2 by 2.62 eV where the host is grown poorest in Pd, and the site of Pd1 to that of Si2 by 0.69 eV where it is poorest in Si. At saturation the heat on Pd1 is 1.27 eV, with chemical potentials, counted from the elements at 0 K, of −0.19 eV for Mo and −0.65 eV for Pd, in equilibrium with solid Mo₃Si from the Materials Project and solid Mo₅Si₃ from the Materials Project. The higher the heat at saturation, the less dissolves.", "With the Mo on Pd1, relaxing moves the nearest atoms: 5 Si by under 0.01 Å on average; 6 Pd by 0.01 to 0.12 Å outwards. The Mo ends 0.14 Å off the site, and as nearest neighbours has 5 Si at 2.62 to 2.64 Å and 6 Pd at 2.81 to 2.96 Å. By the cell's stress and the host's bulk modulus, each atom of Mo would swell the crystal by 1.7 Å³, or 12% of a mean atom's volume. The Mo has next to no moment.", "On Pd2 the Mo would change the volume by +3.8 Å³, and has 4 Si at 2.43 to 2.49 Å and 6 Pd at 2.80 to 2.94 Å. On Si2 it would change the volume by +7.3 Å³, ends 0.63 Å off the site, and has 1 Si at 2.59 Å and 9 Pd at 2.60 to 2.84 Å. On Si1 it would change the volume by +9.5 Å³, and has 9 Pd at 2.51 to 2.56 Å.", "No site between the atoms was calculated. Each cell was relaxed again after the Mo had been pushed 0.3 Å off its place, so that no symmetry could hold it. That gained no more than 0.02 eV. A lower form may still have been missed. Zero-point motion and the entropy of vibrations are left out."]}, "run_times": {"this_property": ["Choice of a supercell: 2 s on 16 vCPUs (AMD EPYC).", "r²SCAN single point, 3 runs (9 atoms, 1,458 k-points): 24 to 33 s each on 4 vCPUs, summing to 87 s.", "r²SCAN single point, 8 runs (54 atoms): from 67 s (3×3×3 k-mesh, spin-polarised) to 4.0 min (243 k-points) on 16 vCPUs (AMD EPYC), summing to 19 min.", "r²SCAN relaxation in a fixed cell, 12 runs (54 atoms, 3×3×3 k-mesh): from 45 s to 1.9 min (both of those: 5 steps) on 16 vCPUs (AMD EPYC), summing to 15 min.", "Together these used 9.3 vCPU-hours.", "Its runs, timed or not, include those on the perfect crystal, but not any shared ones behind its elements' energies and its competing phases."]}}